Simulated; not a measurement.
{"formula": "GdTa6Cl18", "space_group": "R-3", "property": "Mössbauer parameters", "of": {"nucleus": "155Gd"}, "method": {"name": "r²SCAN+rVV10", "program": "dft", "known_error": "In our tests its isomer shifts missed 17 measured ones by 0.02 mm/s on average, of a range of 0.7."}, "notes": ["The parameters are for atoms at rest. Velocities are for the γ ray of 86.5 keV. The coupling is eQVzz, for the ground level's tabulated quadrupole moment Q of +1270 mb (Stone, IAEA, INDC(NDS)-0833, 2021).", "The isomer shift is against a source in SmPd₃, from the density at the nucleus by a straight line that is fitted to the measured shifts of 17 sites. Thirteen of those sites are in closely related silicides, and none is in an oxide. In our tests on three metals, Vzz was 0.4 to 1.6 times the measured one.", "Spin–orbit coupling is left out, which can move the gradients at and beside Gd and Ta. In our tests it moved some heavy elements' by next to nothing, and Bi's in Bi₂Se₃ by over half.", "The gradients are those of the magnetic state, whose order, uneven filling of the orbitals or slight distortion can give a site a gradient or an asymmetry that the structure's symmetry forbids.", "The remaining notes are on the crystal's structure and ground state.", "r²SCAN+rVV10 can choose the wrong magnetic order, or give one to a crystal that really has none."], "caution": "The crystal's structure or ground state is in some doubt; see the notes after the results.", "structure": {"cell": {"a": 9.24, "c": 25.341}, "sites": [["Gd", "3a", 0, 0, 0], ["Ta", "18f", 0.0391, 0.1977, 0.5468], ["Cl", "18f", 0.033, 0.2515, 0.9393], ["Cl", "18f", 0.0569, 0.2472, 0.1672], ["Cl", "18f", 0.0457, 0.2324, 0.39]], "relaxed_in": "r²SCAN+rVV10", "starting_structure": "a guess, made by putting other elements into another crystal's structure, and relaxing or resizing it with learned potentials"}, "values": {"sites": {"Gd": {"isomer_shift_mm_per_s": 0.54, "quadrupole_coupling_mm_per_s": -0.83, "Vzz_1e21_V_per_m2": -1.88, "asymmetry": 0, "Vzz_axis": "along c"}}}, "ground_state": {"method": "r²SCAN+rVV10", "program": "dft", "energy_above_hull_meV_per_atom": 0, "magnetic_order": "ferromagnetic", "kind_of_order_is_decided_in_this_method": false}, "notes_on_the_results": {"notes": ["No hyperfine field is given, since in our tests at Eu and Gd its contact part was 3 to 8 times the whole measured field.", "The remaining notes are on the crystal's structure and ground state.", "The magnetic order is undecided, since the lowest states are too close to rank with confidence. The spins lie 9.2 Å or more apart and hardly couple, so they would be paramagnetic at all but the lowest temperatures.", "In r²SCAN+rVV10, a gap as narrow as this crystal's is often half the real one, or less."]}, "run_times": {"this_property": ["r²SCAN+rVV10 single point with electric field gradients (25 atoms, 4×4×4 k-mesh, spin-polarised): 1.7 min on 16 vCPUs (Intel Xeon)."]}}